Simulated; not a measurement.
{"molecule": "SbCl2(NCO)", "what": "The cross section and rate for the ionisation of dichloro(isocyanato)antimony by electrons, with its polarisability, in the gas", "formula": "CCl2NOSb", "ligands": {"NCO": "isocyanato"}, "about": "Each species is calculated as one molecule in vacuum, in its lowest form found. Molecules are chosen to fill series, and some have never been made.", "series": ["The ions of MCl2(NCO), in the gas", "The ions of Sb(NCO)X2, in the gas", "The ions of SbCl2X, in the gas", "The ions of SbCl₃₋ₙ(NCO)ₙ, in the gas"], "method": {"structure": "The lowest form found of the neutral, a singlet, from starts that the learned potential OrbMol-v2 proposed. It was relaxed in ωB97X-D3(BJ), in PySCF.", "cross_section": "The binary-encounter-Bethe (BEB) model of Kim and Rudd (Phys. Rev. A 50, 3954), a formula with no fitted constant, on the binding and kinetic energies of Hartree–Fock orbitals from PySCF 2.15.1. Those are in def2-TZVP. The level with the largest share (91%) of the orbital that ωB97X-D3(BJ)'s ion lacks is moved to ωB97M-V's vertical ionisation energy, as is any that lies above that, and the others keep Hartree–Fock's energies, which are often too deep. The rates depend strongly on those levels, so they're rougher than the peak. It's the total over all the ions that a collision gives, but leaves out excitation followed by autoionisation. Orbitals of like energies are listed together. Atoms beyond Ne have that basis uncontracted, and SBKJC core potentials, after Huo and Kim (Chem. Phys. Lett. 319, 576). Ionisation from those cores is left out.", "on_G₀W₀'s_levels": "The same sum, on ωB97X-D3(BJ)'s orbitals in that basis, with their binding energies from PySCF's G₀W₀ (density-fitted, by analytic continuation), and with no level moved. Each estimates a band of the photoelectron spectrum, without spin–orbit coupling, though beyond about 20 eV a real band often breaks up into satellites. Levels that DFT puts deeper than 40 eV only keep DFT's energies, and are marked so. A level's make-up is Löwdin's, in the free atoms' orbitals.", "dipole_and_polarisability": "ωB97M-V without its VV10 term, in PySCF, with all electrons in x2c-TZVPPall and diffuse functions. The polarisability is the electronic part alone, from the dipole in small static fields."}, "checks_against_measurements": ["On 13 measured peak cross sections of main-group molecules (etchants, CO2 and halides of Si, Ga, Ge and Sn), BEB on Hartree–Fock's levels is off by a mean of 1.54 Å² (20.6%), and it misses the limits that were set beforehand (20% in values, 50% in their differences, and 85% of those with the right sign). Its mean signed error is -9.8%, and its largest is 3.71 Å². Its differences between related molecules are 38% off, and 10 of the 11 that are clearly not zero have the right sign. On those 13, BEB on G₀W₀'s levels is off by 22.7%, and misses the limits too. On 7 more (alcohols, oxides of nitrogen and C2H2), which are too few to judge, the two are off by 12.5% and 20.6%, or 16.1% and 19.5% with a rough value for SiMe4.", "The rates, and the cross sections away from the peak, aren't checked.", "On 240 measured photoelectron bands up to 20 eV, of 50 small closed-shell molecules with no metal (matched in order), G₀W₀ is off by a mean of 0.24 eV (1.6%) and at most 1.0 eV, which passes the limit of 3% that was set beforehand. On 58 measured first bands of closed shells, many with heavy atoms, G₀W₀ is off by a mean of 0.15 eV (1.3%) and at most 0.5 eV, which passes the limit of 3% that was set beforehand. Radicals' aren't checked.", "On 16 measured polarisabilities (of hydrides, halides, three metallocenes and OsO4), ωB97M-V is off by a mean of 0.31 Å³ (3.6%), which passes the limit of 6% that was set beforehand, as do its trends. It had no case like this one, so this counts as unchecked."], "vertical_ionisation_energy_eV": {"ωB97M-V": 10.88, "PBE0-D3(BJ)": 10.69, "r²SCAN-D4": 10.47, "B2GP-PLYP-D3(BJ)": 10.83, "CCSD(T)": 10.86}, "Hartree–Fock_orbitals_[binding_eV,kinetic_eV,electrons]": [[11.3, 20.5, 2, "moved to the ionisation energy"], [12.4, 42.5, 4], [12.7, 24.6, 2], [13.2, 27.1, 2], [13.7, 26.7, 2], [14.1, 23.9, 2], [15.0, 23.0, 2], [17.4, 31.4, 2], [18.0, 46.5, 4], [20.2, 65.6, 2], [22.2, 33.8, 2], [29.6, 14.6, 2], [30.3, 13.9, 2], [34.3, 56.8, 2], [40.3, 75.4, 2], [310.6, 436.0, 2], [424.4, 601.9, 2], [561.2, 794.4, 2]], "BEB_cross_section_Å²": {"12 eV": 0.153, "15 eV": 1.38, "20 eV": 4.35, "30 eV": 8.75, "50 eV": 12.5, "70 eV": 13.4, "100 eV": 13.1, "200 eV": 10.4, "500 eV": 6.12, "1000 eV": 3.71}, "its_peak": {"eV": 76, "Å²": 13.4}, "BEB_rate_coefficient_for_Maxwellian_electrons_m³_per_s": {"kT = 2 eV": {"value": 1.9e-16, "with_the_methods'_highest_and_lowest_ionisation_energies": [1.9e-16, 2.1e-16]}, "kT = 3 eV": {"value": 1.9e-15, "with_the_methods'_highest_and_lowest_ionisation_energies": [1.9e-15, 2.1e-15]}, "kT = 5 eV": {"value": 1.5e-14, "with_the_methods'_highest_and_lowest_ionisation_energies": [1.5e-14, 1.6e-14]}, "kT = 10 eV": {"value": 8.6e-14, "with_the_methods'_highest_and_lowest_ionisation_energies": [8.6e-14, 8.8e-14]}}, "on_G₀W₀'s_levels": {"G₀W₀_levels_[binding_eV,kinetic_eV,electrons,make-up]": [[11.0, 22.6, 2, "52% Cl 3p, 23% Sb 5p"], [11.4, 47.7, 2, "48% N 2p, 28% O 2p"], [11.6, 45.3, 2, "44% N 2p, 29% Cl 3p"], [11.9, 24.8, 2, "98% Cl 3p"], [12.3, 26.8, 2, "86% Cl 3p"], [12.7, 27.4, 2, "79% Cl 3p"], [13.2, 22.7, 2, "65% Cl 3p"], [14.1, 22.9, 2, "71% Cl 3p"], [15.9, 38.8, 2, "29% N 2p, 24% Cl 3p"], [16.3, 44.0, 4, "39% O 2p, 36% C 2p"], [17.8, 68.6, 2, "61% O 2p, 21% O 2s"], [19.9, 27.0, 2, "34% Sb 5s, 32% N 2p"], [25.1, 14.8, 2, "91% Cl 3s"], [25.8, 14.6, 2, "78% Cl 3s"], [29.1, 57.2, 2, "45% N 2s, 26% C 2p"], [34.3, 76.6, 2, "55% O 2s"], [283.7, 435.2, 2, "99% C 1s", "DFT's"], [393.0, 601.3, 2, "100% N 1s", "DFT's"], [524.6, 793.7, 2, "100% O 1s", "DFT's"]], "BEB_cross_section_Å²": {"12 eV": 0.21, "15 eV": 1.99, "20 eV": 5.46, "30 eV": 10.4, "50 eV": 14.4, "70 eV": 15.2, "100 eV": 14.7, "200 eV": 11.6, "500 eV": 6.78, "1000 eV": 4.1}, "its_peak": {"eV": 73, "Å²": 15.2}, "BEB_rate_coefficient_for_Maxwellian_electrons_m³_per_s": {"kT = 2 eV": 2.6e-16, "kT = 3 eV": 2.6e-15, "kT = 5 eV": 1.9e-14, "kT = 10 eV": 1e-13}, "agreement": "Its first level, at 11.03 eV, is 1% above ωB97M-V's vertical ionisation energy without its spin–orbit shift. Its peak is 14% above that on Hartree–Fock's levels, and its rate at kT = 3 eV is 32% above theirs."}, "in_ωB97M-V": {"dipole_moment_D": 3.23, "mean_polarisability_Å³": 12.9}, "atoms_in_ωB97X-D3(BJ)_Å": "Sb 0.000 0.000 0.000; Cl 1.948 0.854 0.943; Cl -0.339 1.733 -1.513; O 2.710 -0.917 -2.769; C 1.824 -1.051 -2.031; N 0.893 -1.258 -1.281", "run_times": ["ωB97X-D3(BJ) relaxations of a neutral species, with its vibrations, and its single points in four functionals and with spin–orbit coupling, and its ions at that structure, its Hartree–Fock orbitals and its dipole in small fields, in PySCF (6 atoms): 465 s on 8 vCPUs (AMD EPYC).", "ωB97X-D3(BJ) single points of a neutral and its cation, with the neutral's Hartree–Fock orbitals and G0W0 levels, in PySCF (6 atoms): 83 s on 4 vCPUs (AMD EPYC)."]}